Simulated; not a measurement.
{"formula": "Sc4InGeC2", "space_group": "P-6m2", "property": "relaxed structure and formation energy", "method": {"name": "r²SCAN", "program": "dft", "known_error": "On alloys and other crystals with few anions or none in our tests, it missed measured formation enthalpies by 0.05 eV per atom and volumes by 1.5% on average. Its competing phases and elements may have used any of our builds. Put on one zero, their energies agreed within 0.13 meV per atom in nine of ten, but about one magnetic run in fifty ended in another state."}, "notes": ["A learned potential took the relaxation's first steps, and DFT finished it. No distortion of lower symmetry was looked for, except any that an order of spins or orbitals brings, so the crystal may be unstable against one.", "The hull is built from a list of measured and predicted phases of these elements, in the same method. Most of those were relaxed by a learned potential and then loosely by DFT, which in a few left the potential's cell as it was.", "In our tests the cohesive energies of 22 transition metals missed by 0.4 eV per atom on average, and a compound carries its elements' errors in proportion.", "The states at the Fermi level are averaged over about 0.1 eV.", "A label such as Sc1 counts that element's sites, in the structure's order.", "Our list of phases has no other structure of this formula, so none was compared."], "values": {"formation_energy_eV_per_atom": -0.716, "energy_above_hull_meV_per_atom": 15, "cohesive_energy_eV_per_atom": 5.42, "band_gap_eV": 0.0, "states_at_fermi_level_per_eV_per_atom": 0.26, "unenhanced_sommerfeld_coefficient_mJ_per_K2_per_mol_of_atoms": 0.61, "density_g_per_cm3": 4.61, "volume_Å3_per_atom": 17.6, "magnetic_order": "none", "dimensions_of_bonding": 3, "is_polar": false, "nearest_neighbours_Å": {"Sc–C": 2.28, "Sc–Ge": 2.96, "Sc–In": 3.25}, "neighbours": {"Sc1": "3 C at 2.29 Å, 3 Ge at 2.96 Å and 9 Sc (3 at 3.12 and 6 at 3.33 Å)", "Sc2": "3 C at 2.28 Å, 9 Sc (3 at 3.12 and 6 at 3.33 Å) and 3 In at 3.25 Å", "In": "6 Sc at 3.25 Å and 6 In at 3.33 Å [anticuboctahedron]", "Ge": "6 Sc at 2.96 Å", "C": "6 Sc (3 at 2.28 and 3 at 2.29 Å) [CSc₆ octahedron, angles 86 to 94°]"}, "shortest_distances_of_other_pairs_Å": {"Ge–Ge": 3.33}, "lowest_mixture_of_other_formulas": [{"formula": "Sc4Ge2C", "space_group": "I4/mmm", "share_of_atoms": 0.438, "formation_energy_eV_per_atom": -0.89, "structure_is_from": "OQMD"}, {"formula": "Sc3InC", "space_group": "Pm-3m", "share_of_atoms": 0.391, "formation_energy_eV_per_atom": -0.812, "structure_is_from": "the Materials Project"}, {"formula": "C", "share_of_atoms": 0.109}, {"formula": "ScIn3", "space_group": "Pm-3m", "share_of_atoms": 0.062, "formation_energy_eV_per_atom": -0.396, "structure_is_from": "the Materials Project"}], "energy_above_that_mixture_meV_per_atom": 15}, "structure": {"cell": {"a": 3.333, "c": 14.641}, "sites": [["Sc", "2g", 0, 0, 0.3467], ["Sc", "2h", "1/3", "2/3", 0.1789], ["In", "1a", 0, 0, 0], ["Ge", "1d", "1/3", "2/3", 0.5], ["C", "2i", "2/3", "1/3", 0.262]], "relaxed_in": "r²SCAN", "before_relaxation": {"source": "a calculated one from the Open Quantum Materials Database", "space_group": "P-6m2", "cell": {"a": 3.336, "c": 14.691}, "sites": [["Sc", "2g", 0, 0, 0.3463], ["Sc", "2h", "1/3", "2/3", 0.1787], ["In", "1a", 0, 0, 0], ["Ge", "1d", "1/3", "2/3", 0.5], ["C", "2i", "2/3", "1/3", 0.2615]]}}, "notes_on_the_results": {"notes": ["Through its 3 C, each Sc shares edges with 3 Sc, and corners with 9 Sc (Sc–C–Sc 93 to 180°). That count leaves out In and Ge.", "The formation energy is relative to hcp Sc (ferromagnetic in r²SCAN, unlike the real metal; the moments lower that metal by about 40 meV per Sc atom), tetragonal In, diamond Ge and graphite.", "No lower state came from starting with parallel spins."]}, "run_times": {"relaxation_and_ground_state": ["The learned potential PET-MAD, first guess at the structure, which DFT may not use (8 atoms): 11 s on 4 vCPUs (AMD EPYC).", "r²SCAN single point, 5 runs (8 atoms): from 8 s (363 k-points, light settings) to 25 s (98 k-points, spin-polarised) on 4 vCPUs (AMD EPYC), summing to 81 s.", "r²SCAN relaxation (8 atoms, 363 k-points, 6 steps): 23 s on 4 vCPUs (AMD EPYC).", "r²SCAN single point with band energies (8 atoms, 432 k-points, bands at 150 k-points): 22 s on 4 vCPUs (AMD EPYC).", "Together these used 9.1 vCPU-minutes."]}}